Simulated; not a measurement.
{"formula": "Mg3Ir2CuIn3", "space_group": "P-62m", "property": "electric field gradients and quadrupole couplings", "method": {"name": "r²SCAN", "program": "dft", "known_error": "In our tests on 74 crystals, 83 quadrupole couplings of various elements lay typically 10% from the measured ones, and within 25% four times in five, though small ones can be far off."}, "notes": ["Spin–orbit coupling is left out, which can move the gradients at and beside Ir and In. In our tests it moved some heavy elements' by next to nothing, and Bi's in Bi₂Se₃ by over half."], "caution": "Some of these results are doubtful; see the notes after them.", "values": {"sites": null}, "structure": {"cell": {"a": 7.646, "c": 3.141}, "sites": [["Mg", "3f", 0.3889, 0, 0], ["Ir", "2d", "1/3", "2/3", 0.5], ["Cu", "1a", 0, 0, 0], ["In", "3g", 0.7148, 0, 0.5]], "relaxed_in": "r²SCAN", "starting_structure": "a calculated one from the Alexandria database"}, "ground_state": {"method": "r²SCAN", "program": "dft", "energy_above_hull_meV_per_atom": 76, "magnetic_order": "none"}, "notes_on_the_results": {"notes": ["The gradients are for atoms at rest. Vzz is the tensor's principal value of largest size, in 10²¹ V/m², and η its asymmetry. C_Q is the size of eQVzz/h, for ¹⁹¹Ir, which has spin 3/2 and Q = +816 mb (Stone, IAEA, INDC(NDS)-0833, 2021). None is given as a value, since a gradient at Ir didn't settle.", "The gradient at Ir didn't settle, since its Vzz of about −0.67 changes by 0.21 on a coarser mesh of k-points.", "Vzz at other sites: Mg +1.63, Cu +2.46, In +13.2.", "At another element's site that isn't called unsure, a coarser mesh of k-points may change the gradient by up to a quarter, or by 0.04 × 10²¹ V/m² where it is small."]}, "run_times": {"this_property": ["r²SCAN single point with electric field gradients (9 atoms, 3,146 k-points, 800 eV cutoff): 77 s on 16 vCPUs (AMD EPYC).", "r²SCAN single point with electric field gradients (9 atoms, 1,620 k-points, 800 eV cutoff): 2.7 min on 4 vCPUs (AMD EPYC).", "Together these used 31 vCPU-minutes."]}}